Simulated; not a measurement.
{"formula": "Sr2AgRuO6", "space_group": "R3", "property": "relaxed structure and formation energy", "method": {"name": "r²SCAN", "program": "dft", "known_error": "On oxides and halides in our tests, it missed measured formation enthalpies by 0.07 eV per atom and volumes by 1% on average. Its competing phases and elements may have used one too. Put on one zero, their energies agreed within 0.13 meV per atom in nine of ten, but about one magnetic run in fifty ended in another state."}, "notes": ["The hull is built from a list of measured and predicted phases of these elements, in the same method. Most of those were relaxed by a learned potential and then loosely by DFT, which in a few left the potential's cell as it was.", "In our tests the cohesive energies of 22 transition metals missed by 0.4 eV per atom on average, and a compound carries its elements' errors in proportion.", "A label such as Sr1 counts that element's sites, in the structure's order.", "Our list of phases has no other structure of this formula, so none was compared.", "The calculation leaves out spin–orbit coupling, which is strong on Ru, and can change or remove the moments, and with them the order and any gap.", "r²SCAN can choose the wrong magnetic order, or give one to a crystal that really has none."], "caution": "Some of these results are doubtful; see the notes after them.", "values": {"formation_energy_eV_per_atom": -1.731, "energy_above_hull_meV_per_atom": 71, "cohesive_energy_eV_per_atom": 4.71, "band_gap_eV": 0.09, "gap_is_direct": false, "least_direct_gap_eV": 0.13, "density_g_per_cm3": 6.03, "volume_Å3_per_atom": 13.22, "magnetic_order": "ferrimagnetic", "kind_of_order_is_decided_in_this_method": true, "net_moment_μB_per_formula_unit": 1.0, "dimensions_of_bonding": 3, "is_polar": true, "nearest_neighbours_Å": {"Ru–O": 1.88, "Ag–O": 2.17, "Sr–O": 2.44}, "neighbours": {"Ag": "6 O (3 at 2.17 and 3 at 2.30 Å) [AgO₆ octahedron, angles 84 to 102°]", "Sr1": "9 O (3 at 2.44, 3 at 2.73 and 3 at 2.99 Å) [3 more O at 3.38 Å]", "Sr2": "9 O (3 at 2.52, 3 at 2.60 and 3 at 3.13 Å) [3 more O at 3.30 Å]", "Ru": "6 O (3 at 1.88 and 3 at 1.97 Å) [RuO₆ octahedron, angles 85 to 97°]", "O1": "1 Ru at 1.97 Å, 1 Ag at 2.17 Å (Ru–O–Ag 150°) and 3 Sr (1 at 2.44, 1 at 2.60 and 1 at 3.13 Å)", "O2": "1 Ru at 1.88 Å, 1 Ag at 2.30 Å and 3 Sr (1 at 2.52, 1 at 2.73 and 1 at 2.99 Å)"}, "shortest_distances_of_other_pairs_Å": {"Sr–Ru": 3.33, "Ag–Sr": 3.4, "Ag–Ru": 4.0}, "lowest_mixture_of_other_formulas": [{"formula": "Sr5Ru4O15", "space_group": "P-3c1", "share_of_atoms": 0.4, "formation_energy_eV_per_atom": -2.084, "structure_is_by_analogy": true}, {"formula": "SrAg2O4", "space_group": "I4_1/a", "share_of_atoms": 0.35, "formation_energy_eV_per_atom": -1.11, "structure_is_by_analogy": true}, {"formula": "Sr4Ru2O9", "space_group": "P321", "share_of_atoms": 0.25, "formation_energy_eV_per_atom": -2.319, "structure_is_from": "the Materials Project"}], "energy_above_that_mixture_meV_per_atom": 71}, "structure": {"cell": {"a": 5.796, "c": 13.63}, "sites": [["Ag", "3a", 0, 0, 0], ["Sr", "3a", 0, 0, 0.2524], ["Sr", "3a", 0, 0, 0.7505], ["Ru", "3a", 0, 0, 0.5062], ["O", "9b", 0.0428, 0.6025, 0.2634], ["O", "9b", 0.1087, 0.353, 0.1032]], "relaxed_in": "r²SCAN", "before_relaxation": {"source": "a calculated one from the Alexandria database", "space_group": "R3", "cell": {"a": 5.901, "c": 13.959}, "sites": [["Ag", "3a", 0, 0, 0], ["Sr", "3a", 0, 0, 0.2503], ["Sr", "3a", 0, 0, 0.749], ["Ru", "3a", 0, 0, 0.5118], ["O", "9b", 0.0504, 0.6147, 0.2681], ["O", "9b", 0.1051, 0.3576, 0.1103]]}}, "notes_on_the_results": {"notes": ["DFT reaches this structure both by itself and after a learned potential has taken the relaxation's first steps. No distortion of lower symmetry was looked for, except any that an order of spins or orbitals brings, so the crystal may be unstable against one.", "Through its 6 O, Ag shares faces with 2 Sr, edges with 6 Sr, and corners with 6 Ru. Through its 9 O, each Sr shares faces with 1 Ag and 1 Ru, edges with 3 Ag, 6 Sr and 3 Ru, and corners with 6 Sr. Through its 6 O, Ru shares faces with 2 Sr, edges with 6 Sr, and corners with 6 Ag.", "The formation energy is relative to fcc Ag, fcc Sr (ferromagnetic in r²SCAN, unlike the real metal; the moments lower that metal by about 8 meV per Sr atom), hcp Ru and O₂ molecules.", "The band gap is indirect, from a point near k = (0.02, 0.53, 0.37) to a point near k = (0.07, 0.38, 0.58). At their nearest, the two edges' k-points lie 0.19 Å⁻¹ apart. Both edges of the gap belong to the majority spin. The least direct gap within one spin lies at a point near k = (0.04, 0.46, 0.45). Here k is in the reciprocal axes of the conventional cell.", "Without a U, the gap in r²SCAN of a compound with moments on an open d shell can be several times too narrow."]}, "run_times": {"relaxation_and_ground_state": ["The learned potential PET-MAD, first guess at the structure, which DFT may not use (10 atoms): 14 s on 4 vCPUs (Intel Xeon).", "r²SCAN single point, 2 runs (10 atoms, 4×4×4 k-mesh, spin-polarised): 12 to 14 s each on 4 vCPUs (AMD EPYC).", "r²SCAN single point (20 atoms, 81 k-points, spin-polarised, light settings): 10 s on 16 vCPUs (AMD EPYC).", "r²SCAN relaxation (10 atoms, 5×5×5 k-mesh, spin-polarised, 9 steps): 17 s on 16 vCPUs (AMD EPYC).", "r²SCAN relaxation (10 atoms, 4×4×4 k-mesh, spin-polarised, 8 steps): 18 s on 4 vCPUs (AMD EPYC).", "r²SCAN single point, 8 runs (spin-polarised): from 9 s (20 atoms, 81 k-points, light settings) to 23 s (20 atoms, 108 k-points, light settings) on 16 vCPUs (AMD EPYC), summing to 2.2 min.", "r²SCAN single point, 5 runs (10 atoms, light settings): from 12 s (5×5×5 k-mesh) to 25 s (6×6×6 k-mesh, spin-polarised) on 4 vCPUs (AMD EPYC), summing to 96 s.", "r²SCAN single point with band energies, 3 runs (10 atoms, 7×7×7 k-mesh, spin-polarised): from 16 s (bands at 46 k-points) to 22 s (bands at 176 k-points) on 16 vCPUs (AMD EPYC), summing to 55 s.", "Together these used 67 vCPU-minutes."]}}